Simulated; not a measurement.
{"series": "Splitting the dimer of MH2I, in the gas", "what_changes": "the central atom, M", "about": "These values are gathered from the members' own records, and the series may have further members that aren't given here. A pair of members is compared in the methods that have both. The methods disagree on it if two put it in opposite orders, each by more than any stated margin, and it's otherwise too close to tell if one is within that margin. Signs are counted likewise. A percentage is null where the mean size is within the margin. Agreement between methods doesn't show that they're right.", "quantities": [{"quantity": "the reaction's enthalpy at 298 K, in kJ/mol", "methods_and_checks": ["Single points, in Gaussian bases, on PBE0-D3(BJ) structures, with shared vibrational and spin–orbit terms. CCSD(T) is in a triple-zeta basis, with MP2's correction to quadruple zeta. A member may never have been made. The check that follows covers only the members that are marked as within it. On 20 measured enthalpies of splitting dimers (halides of Li, Na, K, Al, Ga, In, Sn and Fe, and Al2Me6), ωB97M-V is off by a mean of 5 kJ/mol (3.1%), and passes the marks that were set beforehand."], "members": [{"member": "BH2I", "note": "The dimer is bridged by 2 H.", "ωB97M-V": 104.6, "PBE0-D3(BJ)": 127.1, "r²SCAN-D4": 118.1, "ωB97M(2)": 105.8, "CCSD(T)": 101.0}, {"member": "AlH2I", "note": "The dimer is bridged by 2 H.", "ωB97M-V": 118.1, "PBE0-D3(BJ)": 133.3, "r²SCAN-D4": 133.7, "ωB97M(2)": 120.1, "CCSD(T)": 124.3}, {"member": "GaH2I", "note": "The dimer is bridged by 2 I.", "ωB97M-V": 91.8, "PBE0-D3(BJ)": 99.8, "r²SCAN-D4": 97.5, "ωB97M(2)": 92.8, "CCSD(T)": 94.4}, {"member": "InH2I", "note": "The dimer is bridged by 2 I.", "ωB97M-V": 109.2, "PBE0-D3(BJ)": 111.8, "r²SCAN-D4": 111.7, "ωB97M(2)": 111.1, "CCSD(T)": 110.2}], "agreement": {"margin": 4.0, "all methods": {"on_each_member's_sign": {"agree": 4, "disagree": 0}, "on_each_pair's_order": {"agree": 5, "disagree": 1}}, "PBE0-D3(BJ) against ωB97M-V": {"on_each_member's_sign": {"agree": 4, "disagree": 0}, "on_each_pair's_order": {"agree": 5, "disagree": 1}, "mean_difference": 12.1, "mean_absolute_difference_as_percent_of_the_mean_size": 11.4, "mean_absolute_difference_in_changes_between_members_as_percent_of_their_mean_size": 80.1}, "r²SCAN-D4 against ωB97M-V": {"on_each_member's_sign": {"agree": 4, "disagree": 0}, "on_each_pair's_order": {"agree": 5, "disagree": 1}, "mean_difference": 9.32, "mean_absolute_difference_as_percent_of_the_mean_size": 8.8, "mean_absolute_difference_in_changes_between_members_as_percent_of_their_mean_size": 56.4}, "ωB97M(2) against ωB97M-V": {"on_each_member's_sign": {"agree": 4, "disagree": 0}, "on_each_pair's_order": {"agree": 6, "disagree": 0}, "mean_difference": 1.52, "mean_absolute_difference_as_percent_of_the_mean_size": 1.4, "mean_absolute_difference_in_changes_between_members_as_percent_of_their_mean_size": 4.4}, "CCSD(T) against ωB97M-V": {"on_each_member's_sign": {"agree": 4, "disagree": 0}, "on_each_pair's_order": {"agree": 6, "disagree": 0}, "mean_difference": 1.55, "mean_absolute_difference_as_percent_of_the_mean_size": 3.2, "mean_absolute_difference_in_changes_between_members_as_percent_of_their_mean_size": 37.1}}}]}